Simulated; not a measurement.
{"formula": "NaHg", "space_group": "Cmcm", "property": "plasma frequency and Fermi velocity", "method": {"name": "r²SCAN", "program": "The DFT code and BoltzTraP2 26.3.1", "known_error": "In our tests on 28 metals, its plasma frequencies missed the measured ones by 13% in the median and were mostly too high, most of all in the magnets Fe and FeSn, at 1.7 and 2.6 times the measured."}, "notes": ["BoltzTraP2 interpolated the bands from 1221 irreducible k-points. The sums over the Fermi surface are at 300 K, without spin–orbit coupling. The plasma frequency is Drude's, unscreened. All electrons are taken to have one mean free path λ, which isn't calculated. Correlations that make electrons heavier are left out."], "values": {"plasma_frequency_eV": 4.85, "rms_fermi_velocity_1e5_m_per_s": 8.05, "resistivity_times_mean_free_path_1e-16_ohm_m2": 18.4, "lowest_plasma_frequency_eV": 3.25, "highest_plasma_frequency_eV": 5.6, "resistivity_times_mean_free_path_along_best_axis_1e-16_ohm_m2": 14.4, "resistivity_times_mean_free_path_along_worst_axis_1e-16_ohm_m2": 33.4}, "structure": {"cell": {"a": 7.171, "b": 10.772, "c": 5.203}, "sites": [["Na", "4c", 0, 0.1259, 0.25], ["Na", "4c", 0, 0.6819, 0.25], ["Hg", "8g", 0.2096, 0.4119, 0.25]], "relaxed_in": "r²SCAN", "starting_structure": "a measured one from the Crystallography Open Database"}, "ground_state": {"method": "r²SCAN", "program": "dft", "energy_above_hull_meV_per_atom": 0, "magnetic_order": "none"}, "notes_on_the_results": {"notes": ["The plasma frequency is 5.60 eV along c, 5.35 along a and 3.25 along b, with a root mean square of 4.85.", "The resistivity times λ is 14.4 × 10⁻¹⁶ Ω m² along c, 15.7 along a and 33.4 along b, with a harmonic mean of 18.4."]}, "run_times": {"this_property": ["r²SCAN single point with band energies (8 atoms, 240 k-points, bands at 80 k-points): 15 s on 4 vCPUs (AMD EPYC).", "r²SCAN single point with band energies, 6 runs (8 atoms, 240 k-points): from 8 s (bands at 186 k-points) to 22 s (bands at 1,221 k-points) on 16 vCPUs (AMD EPYC), summing to 78 s.", "BoltzTraP2, band interpolation and Boltzmann transport, 4 runs (8 atoms, 6 bands): from 11 s (434 irreducible k-points) to 18 s (1,221 irreducible k-points) on 4 vCPUs (AMD EPYC), summing to 56 s.", "Together these used 26 vCPU-minutes."]}}